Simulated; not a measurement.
{"formula": "BiZn2VO6", "space_group": "P-1", "property": "point defect", "of": {"defect": "V on Zn's site", "site": ["Zn", "2i", 0.2792, 0.3876, 0.6719]}, "method": {"name": "r²SCAN supercell at one k-point, searched from several starting structures in PBEsol, relaxed in VASP, given its energies by single points in our DFT code, corrected for its size, and set against HSE06's band edges", "program": "VASP 6.6.1 for the supercells' structures, with our DFT code for their energies, our DFT code for the band edges and the permittivity, and pydefect 0.10.1 for the correction", "known_error": "This sort of defect wasn't checked systematically, but donors' levels deeper than 0.1 eV were 0.4 eV from measured ones on average, and anion vacancies' 0.6 eV; formation energies were 0.5 eV off for Schottky and Frenkel pairs, nearly all in halides, and a like calculation of neutral oxygen vacancies was 0.8 eV off. All those tests but the oxygen vacancies' had VASP's energies for the supercells, and not our DFT code's. The cells weren't relaxed again in our DFT code, which would usually change the energies only slightly. A capture's relaxation and emission peak are more sensitive to that."}, "notes": ["Where V has a partly filled d or f shell, its levels are less sure, since r²SCAN misplaces such a shell."], "structure": {"cell": {"a": 5.725, "b": 6.863, "c": 6.897, "alpha": 80.32, "beta": 79.11, "gamma": 80.56}, "sites": [["Bi", "2i", 0.2157, 0.2963, 0.2147], ["Zn", "2i", 0.2762, 0.9082, 0.5885], ["Zn", "2i", 0.2792, 0.3876, 0.6719], ["V", "2i", 0.2284, 0.8052, 0.1148], ["O", "2i", 0.009, 0.3131, 0.8941], ["O", "2i", 0.135, 0.6605, 0.6209], ["O", "2i", 0.1393, 0.9848, 0.279], ["O", "2i", 0.3373, 0.9058, 0.8823], ["O", "2i", 0.3581, 0.1904, 0.494], ["O", "2i", 0.4448, 0.6222, 0.1944]], "relaxed_in": "r²SCAN", "starting_structure": "a calculated one from the Materials Project"}, "values": {"host_band_gap_eV": 4.05, "stable_charges": [3, 2, 1, 0, -1], "transition_levels": [{"charges": "+3/+2", "above_valence_band_eV": 1.91, "below_conduction_band_eV": 2.13}, {"charges": "+2/+1", "above_valence_band_eV": 2.41, "below_conduction_band_eV": 1.64}, {"charges": "+1/0", "above_valence_band_eV": 3.19, "below_conduction_band_eV": 0.86}, {"charges": "0/-1", "above_valence_band_eV": 3.44, "below_conduction_band_eV": 0.61}], "formation_energy_with_fermi_level_at_valence_band_top_eV": {"+3": -6.03, "+2": -4.12, "+1": -1.71, "0": 1.48, "-1": 4.92}, "formation_energy_with_fermi_level_in_mid_gap_eV": -0.07, "growth_for_these_energies": {"favours_the_defect": "most", "chemical_potentials_from_elements_at_0_K_eV": {"V": -3.21, "Zn": -0.9}, "in_equilibrium_with": ["elemental Bi", "solid ZnO from the Materials Project", "solid BiVO₄ from the Materials Project", "solid ZnV₂O₄ from the Materials Project"]}, "opposite_growth": {"chemical_potentials_from_elements_at_0_K_eV": {"V": -6.66, "Zn": -2.17}, "in_equilibrium_with": ["O₂ gas at 1000 K and 1 bar", "solid ZnO from the Materials Project", "solid BiVO₄ from the Materials Project", "solid Bi₄V₂O₁₁ from the Materials Project"], "adds_to_formation_energy_eV": 2.18}, "unpaired_electrons": {"+3": 0, "+2": 1, "+1": 2, "0": 3, "-1": 4}, "capture_of_a_carrier": {"charge_before": 3, "captures": "electron", "zero_phonon_line_eV": 2.14, "relaxation_energy_eV": null, "mean_phonon_energy_meV": null, "huang_rhys_factor": null, "classical_barrier_to_nonradiative_capture_eV": null, "emission_peak_if_radiative_eV": null, "emission_width_at_300_K_eV": null}}, "ground_state": {"method": "r²SCAN", "program": "our DFT code", "energy_above_hull_meV_per_atom": 3, "magnetic_order": "none"}, "notes_on_the_results": {"notes": ["Charges from +3 to −1 were calculated, in a supercell of 80 atoms whose images lie 10.5 Å apart. There, at one mean-value k-point, away from Γ, VASP relaxed 28 defect structures with PBEsol, and then, with r²SCAN, the best at each charge that the defect held. A relaxation stops, often at its first step in the second functional, once it is predicted to gain under 4 meV more in the first or 8 meV in the second, and that gain is counted. One that runs out of steps may have up to 50 meV left. The size correction (after Kumagai and Oba) uses a static permittivity of 12.7 to 18.4 by axis. Of two sites it is on the one that is lowest at a charge of +3, by 0.37 eV in PBEsol. Its other charges were started only there, and on another site its levels may differ.", "Aligned by the mean electrostatic potential, HSE06's valence-band top lies 0.59 eV below r²SCAN's, and its conduction-band bottom 0.47 eV above r²SCAN's, whose gap is 2.99 eV with the supercell's settings. These values leave out spin–orbit coupling, which narrows the ground state's gap by 0.03 eV. Unless it is said below, a deep level stays put while those edges move, so its depth changes by that edge's shift.", "The formation energies and levels are from single points in our DFT code with r²SCAN, at the same k-point, on the structures that VASP relaxed: the perfect cell's and the defect's at charges of +3, +2, +1, 0 and −1. The elements' energies are our DFT code's too, as the chemical potentials are. The structures, the spins, the orbitals that decide which states count and the relaxation that follows a capture are VASP's. So are r²SCAN's own gap and band edges above, and the energy by which the perfect crystal traps a carrier, which therefore compares only roughly with the energies here.", "At a charge of +3, it has 4 O at 1.68 to 1.77 Å, where Zn had 4 O at 1.92 to 2.03 Å. At a charge of +2, with one unpaired electron and 82% of the atoms' spin on one V, it has 4 O at 1.74 to 1.86 Å, where Zn had 4 O at 1.92 to 2.03 Å. At a charge of +1, with two unpaired electrons and 84% of the atoms' spin on one V, it has 4 O at 1.86 to 1.92 Å, where Zn had 4 O at 1.92 to 2.03 Å. At a charge of 0, with three unpaired electrons and 84% of the atoms' spin on two V, it has 4 O at 1.83 to 1.91 Å, where Zn had 4 O at 1.92 to 2.03 Å. At a charge of −1, with four unpaired electrons and 90% of the atoms' spin on three V, it has 4 O at 1.87 to 1.91 Å, where Zn had 4 O at 1.92 to 2.03 Å.", "These energies put the crystal 3 meV per atom above its competing phases of other formulas, which is within the functional's error, so it is taken as level with them, which narrows the chemical potentials' range or fixes them.", "At a charge of +3 the defect can capture an electron from the conduction-band bottom, which frees 2.14 eV. The energy that the atoms then give to phonons is uncertain, since before they move the captured carrier may lie partly in a band, so it isn't given, and nor is what follows from it. Any error in HSE06's gap passes into these energies. Transitions within V's own d or f shells weren't calculated. The electron is taken from its band's edge, though by this method it first traps itself in this crystal, by 0.60 eV, which would lower the zero-phonon line by as much.", "O₂ is taken as no richer than at 1000 K and 1 bar, and all else is at 0 K. With the Fermi level less than 2.06 eV above the valence-band top its energy is below zero, so it would form until it had pushed the Fermi level back.", "By this method, the last electron at a charge of −1 is bound hardly more deeply, if at all, than one that traps itself in the perfect crystal, which gains 0.60 eV with its self-interaction avoided. So it may belong or pass to the host, and that charge may not be stable. Only the nearest neighbours are listed, so longer bonds may be left out. In such a compound of Bi and V, HSE06's gap may be too wide as well as too narrow, and the levels' depths err with it. The edges' error also passes into the formation energies of charged states, and of those with a shallow or localised carrier.", "The remaining notes are on the crystal's structure and ground state.", "Without spin–orbit coupling, a wide gap in r²SCAN of an oxide of Bi is typically within about 10% of the measured edge of absorption."]}, "run_times": {"this_property": ["Our DFT code, r²SCAN single point (20 atoms, 36 k-points): 10 s on 4 vCPUs (Intel Xeon Platinum 8488C).", "Our DFT code, HSE06 single point with band energies (20 atoms, 30 k-points, bands at 5 k-points): 3.4 min on 16 vCPUs (Intel Xeon).", "Our DFT code, r²SCAN single point with band energies (20 atoms, 80 k-points, bands at 4 k-points): 7 s on 16 vCPUs (Intel Xeon).", "Our DFT code, r²SCAN DFPT Γ-point phonons, permittivity and Born charges with their ground state (20 atoms, 36 k-points, further k-points of its own for the field's response): 37 s on 16 vCPUs (AMD EPYC).", "pydefect, finite-size charge corrections, 31 runs: 2 to 3 s each on 4 vCPUs, summing to 66 s.", "Our DFT code, r²SCAN single point, 6 runs (80 atoms, 1 k-point): from 22 s to 2.6 min (spin-polarised, charged cell) on 4 vCPUs (Intel Xeon), summing to 11 min.", "Its runs, timed or not, include those on the perfect crystal, and any on an element, but not those behind its hull of competing phases."]}}